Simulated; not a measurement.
{"formula": "N", "space_group": "Pa-3", "property": "phonon spectrum", "method": {"name": "harmonic phonons by finite displacements in r²SCAN+rVV10", "program": "The DFT code for the forces and phonopy 4.13 for the interpolation, with our own scripts for the force constants and sums", "known_error": "In our tests of r²SCAN on insulators without moments, the highest optical frequency at Γ, without any longitudinal shift, was typically 1.3% from the measured one (91 crystals) and the entropy at 298 K 1.2% (62), with nine in ten within about 6 and 4%, but one soft polar mode was 30% too low."}, "notes": ["The force constants are from frozen waves at 11 distinct wavevectors, on a superlattice that is at least 21 Å across.", "The zone's boundary is listed only where a wave doubles the cell.", "The sums over the modes are given whether or not the crystal survives to each temperature, and leave out anharmonicity and thermal expansion.", "An element's Born charges are left out, though with three or more atoms in the cell they can raise longitudinal modes near Γ.", "The low modes, which move whole molecules or free atoms against one another, weren't tested against measurement.", "An instability between the calculated wavevectors could be missed, as could a weak one to a uniform strain.", "The Debye temperature is that of a Debye spectrum with the same mean frequency, and can lie far from the usual one, which rests on the sound waves.", "Wavevectors q are in the reciprocal axes of the conventional cell.", "The remaining notes are on the crystal's structure and ground state.", "In a crystal of molecules, the gap in r²SCAN+rVV10 was typically 35 to 45% narrower than by G₀W₀ in our tests."], "caution": "Some of these results are doubtful; see the notes after them.", "values": {"has_imaginary_modes": false, "highest_frequency_cm-1": 2415, "optical_frequencies_at_gamma_cm-1": [44, 44, 52, 52, 52, 60, 64, 64, 64, 73, 73, 86, 86, 86, 92, 92, 92, 2412, 2414, 2414, 2414], "frequencies_at_zone_boundary_cm-1": {"M": [30, 30, 30, 30, 49, 49, 49, 49, 64, 64, 64, 64, 76, 76, 76, 76, 84, 84, 84, 84, 2414, 2414, 2414, 2414], "X": [34, 34, 37, 37, 52, 52, 52, 52, 55, 55, 61, 61, 75, 75, 81, 81, 82, 82, 92, 92, 2414, 2414, 2414, 2414], "R": [46, 46, 46, 46, 47, 47, 47, 47, 60, 60, 60, 60, 61, 61, 61, 61, 91, 91, 91, 91, 2414, 2414, 2414, 2414]}, "dispersion_cm-1": {"(ζ, 0, 0)": {"ζ = 0": [0, 0, 0, 44, 44, 52, 52, 52, 60, 64, 64, 64, 73, 73, 86, 86, 86, 92, 92, 92, 2412, 2414, 2414, 2414], "ζ = 1/8*": [8, 10, 15, 45, 46, 51, 51, 51, 60, 63, 65, 66, 70, 74, 83, 84, 86, 91, 91, 93, 2412, 2414, 2414, 2414], "ζ = 1/4": [18, 20, 29, 45, 49, 50, 51, 51, 59, 64, 64, 66, 71, 75, 76, 82, 87, 88, 89, 93, 2413, 2414, 2414, 2414], "ζ = 3/8*": [28, 28, 39, 43, 44, 51, 51, 55, 55, 61, 64, 64, 67, 77, 79, 81, 83, 86, 89, 93, 2413, 2414, 2414, 2414], "ζ = 1/2": [34, 34, 37, 37, 52, 52, 52, 52, 55, 55, 61, 61, 75, 75, 81, 81, 82, 82, 92, 92, 2414, 2414, 2414, 2414]}, "(ζ, ζ, 0)": {"ζ = 0": [0, 0, 0, 44, 44, 52, 52, 52, 60, 64, 64, 64, 73, 73, 86, 86, 86, 92, 92, 92, 2412, 2414, 2414, 2414], "ζ = 1/8": [2, 12, 22, 43, 48, 49, 51, 51, 60, 63, 66, 66, 68, 73, 82, 84, 85, 90, 91, 92, 2412, 2414, 2414, 2414], "ζ = 1/4": [12, 24, 40, 44, 45, 51, 51, 54, 55, 60, 64, 68, 70, 75, 79, 83, 84, 85, 89, 91, 2413, 2414, 2414, 2415], "ζ = 3/8*": [23, 30, 37, 40, 41, 44, 53, 54, 60, 62, 64, 67, 73, 76, 77, 78, 82, 84, 84, 88, 2414, 2414, 2414, 2414], "ζ = 1/2": [30, 30, 30, 30, 49, 49, 49, 49, 64, 64, 64, 64, 76, 76, 76, 76, 84, 84, 84, 84, 2414, 2414, 2414, 2414]}, "(ζ, ζ, ζ)": {"ζ = 0": [0, 0, 0, 44, 44, 52, 52, 52, 60, 64, 64, 64, 73, 73, 86, 86, 86, 92, 92, 92, 2412, 2414, 2414, 2414], "ζ = 1/8*": [11, 11, 28, 46, 46, 50, 50, 51, 59, 66, 66, 68, 70, 70, 83, 84, 84, 90, 91, 91, 2412, 2414, 2414, 2414], "ζ = 1/4": [24, 24, 43, 44, 44, 49, 49, 55, 59, 63, 63, 68, 68, 70, 81, 83, 83, 88, 88, 88, 2413, 2414, 2414, 2414], "ζ = 3/8*": [38, 38, 42, 44, 44, 49, 49, 51, 62, 64, 64, 66, 66, 67, 72, 72, 85, 90, 91, 91, 2414, 2414, 2414, 2414], "ζ = 1/2": [46, 46, 46, 46, 47, 47, 47, 47, 60, 60, 60, 60, 61, 61, 61, 61, 91, 91, 91, 91, 2414, 2414, 2414, 2414]}}, "density_of_states": {"bin_width_cm-1": 200, "percent_of_modes": [83, 0, 0, 0, 0, 0, 0, 0, 0, 0, 0, 0, 17]}, "mean_frequency_cm-1": 454, "debye_temperature_of_the_mean_frequency_K": 870, "widest_gap_cm-1": 2318, "branch_groups": [{"branches": 20, "range_cm-1": [0, 94]}, {"branches": 4, "range_cm-1": [2412, 2415]}], "zero_point_energy_meV_per_atom": 84.4, "vibrational_free_energy_meV_per_atom": {"50 K": 82, "100 K": 72, "200 K": 37, "298 K": -7, "600 K": -181, "1000 K": -463}, "vibrational_entropy_J_per_K_mol_atoms": {"50 K": 13.0, "100 K": 25.4, "200 K": 39.3, "298 K": 47.5, "600 K": 62.1, "1000 K": 73.2}, "isochoric_heat_capacity_J_per_K_mol_atoms": {"50 K": 15.9, "100 K": 19.4, "200 K": 20.4, "298 K": 20.6, "600 K": 21.2, "1000 K": 22.4}, "isochoric_specific_heat_at_298_K_J_per_g_K": 1.47, "mean_on_site_force_constant_N_per_m": {"N": 804}, "rms_displacement_along_one_axis_at_298_K_Å": null, "rms_displacement_along_one_axis_at_0_K_Å": null}, "measured": ["Measured: Debye temperature 80.6 K (calorimetric, heat capacity at 4.2 K).", "Measured: Debye temperature 68 K (low-temperature form, calorimetric, from low-temperature heat capacity).", "Measured: Debye temperature 68 K (solid, calorimetric, from heat capacity at 10-20 K, low-temperature modification).", "Measured: highest zone-centre phonon 2328 cm⁻¹ (Raman)."], "structure": {"cell": {"a": 5.477}, "sites": [["N", "8c", 0.0576, 0.0576, 0.0576]], "relaxed_in": "r²SCAN+rVV10", "starting_structure": "a calculated one from the Materials Project"}, "ground_state": {"method": "r²SCAN+rVV10", "program": "dft", "energy_above_hull_meV_per_atom": 0, "magnetic_order": "none"}, "notes_on_the_results": {"notes": ["No mode is imaginary at the wavevectors that were calculated. Between them the interpolation dips to 6i cm⁻¹ in a few modes, which is probably its own error. Calculated directly at q = (1/8, 1/8, 0), where it gave 5i, the lowest mode is 2 cm⁻¹.", "The displacements are unsettled and may be far off, and the sums at 50 to 200 K are less sure than the rest, since they rest on the longest waves, which the interpolation makes too soft.", "The dispersion's lines are in the reciprocal axes of the conventional cell, and run from Γ up to the wave that doubles the primitive cell. A point with * is interpolated, which is least sure for the lowest branches, and can make a real mode imaginary. Here the interpolation may well make the lowest modes too soft."]}, "run_times": {"this_property": ["r²SCAN+rVV10 single point, 4 runs (8 atoms): from 7 s to 54 s (both of those: 128 k-points) on 4 vCPUs, summing to 2.3 min.", "r²SCAN+rVV10 single point, 41 runs: from 29 s (16 atoms, 64 k-points) to 5.0 min (64 atoms, 15 k-points) on 16 vCPUs, summing to 67 min.", "phonopy, phonon spectrum and thermal properties from given force constants (8 atoms): 2 s on 4 vCPUs (AMD EPYC).", "phonopy, phonon density of states from given force constants (8 atoms): 2 s on 4 vCPUs (AMD EPYC).", "phonopy, phonon dispersion from given force constants (8 atoms): 2 s on 4 vCPUs (AMD EPYC).", "Together these used 18 vCPU-hours."]}}